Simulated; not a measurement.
{"formula": "YAu", "space_group": "Cmcm", "property": "surface energy and work function", "of": {"face": "(1 1 0)", "termination": "Au, with Y at 0.97 Å beneath it as cut"}, "method": {"name": "r²SCAN on a slab", "program": "dft", "known_error": "In our r²SCAN tests, work functions were 0.2 eV too low on average and up to 0.7 (37 faces of 16 crystals), and five elements' mean surface energies within 21% of measurement; compounds' are untested."}, "notes": ["The surface stress is rough: in our test on one face of a metal, it went from 0.8 to 1.9 N/m with the mesh and the thickness.", "The cut breaks 22.3 Y–Au (3.03 to 3.10 Å) and 7.4 Au–Au (3.01 Å) bonds per nm², for the two new faces together.", "The slab is bare and stoichiometric. A learned potential (PET-OMat) chose its cut and starting positions, from which r²SCAN relaxed it. A reconstruction may have been missed, and no other thickness was tried.", "The values leave out spin–orbit coupling."], "values": {"surface_energy_J_per_m2": 1.17, "work_function_eV": 3.82, "tensile_surface_stress_averaged_over_directions_N_per_m": 1.1, "outer_atoms_move_out_from_slab_middle_A": {"Au": -0.17}}, "structure": {"cell": {"a": 3.742, "b": 10.964, "c": 4.638}, "sites": [["Y", "4c", 0, 0.1383, 0.25], ["Au", "4c", 0, 0.4125, 0.25]], "relaxed_in": "r²SCAN", "starting_structure": "a calculated one from the Materials Project", "slab": {"atoms": 16, "thickness_A": 14.2, "surface_cell": {"a": 4.64, "b": 5.79, "gamma": 90.0}}}, "ground_state": {"method": "r²SCAN", "program": "dft", "energy_above_hull_meV_per_atom": 0, "magnetic_order": "none"}, "notes_on_the_results": {"notes": ["Another cut of this face gives 1.26 J/m²."]}, "run_times": {"this_property": ["The learned potential PET-OMat, first guess at the structure, which DFT may not use (4 atoms): 8 s on 4 vCPUs (AMD EPYC).", "The learned potential PET-OMat, screening and relaxations of candidate slabs, 3 runs (at most 112 atoms): from 21 s (1 face) to 66 s (13 faces) on 16 vCPUs, summing to 2.1 min.", "r²SCAN relaxation in a fixed cell, 4 runs (cell with vacuum, 4 steps): from 16 s (12 atoms, 100 k-points) to 26 s (16 atoms, 56 k-points) on 16 vCPUs (AMD EPYC), summing to 82 s.", "r²SCAN single point, 4 runs (cell with vacuum): from 16 s (12 atoms, 180 k-points) to 25 s (16 atoms, 120 k-points) on 16 vCPUs (AMD EPYC), summing to 85 s.", "r²SCAN single point, 3 runs (4 atoms): from 31 s (3,150 k-points) to 37 s (2,160 k-points) on 4 vCPUs (AMD EPYC), summing to 1.7 min.", "Together these used 85 vCPU-minutes.", "These runs were for 4 cuts of its faces together."]}}